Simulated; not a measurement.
{"formula": "CrGa4", "space_group": "Im-3m", "property": "Raman spectrum", "method": {"name": "harmonic modes at Γ, from force constants by perturbation theory in r²SCAN", "program": "The DFT code, with our own scripts for the modes and their symmetries", "known_error": "In our tests on 8 metals, half of 23 measured Raman lines were met within 2.1%, but three were 13 to 15% off."}, "notes": ["The k-points can move a metal's low modes far: in our tests a denser mesh raised one by half in one metal, and made a large imaginary one real in another."], "structure": {"cell": {"a": 5.6}, "sites": [["Cr", "2a", 0, 0, 0], ["Ga", "8c", 0.25, 0.25, 0.25]], "relaxed_in": "r²SCAN", "starting_structure": "a calculated one from the Materials Project"}, "values": {"lines_allowed_by_symmetry": 0, "strongest_line_cm-1": null, "strongest_line_percent_of_area": null, "strongest_line_efficiency_1e-9_per_cm_per_sr": 0, "total_efficiency_1e-9_per_cm_per_sr": 0, "lines": [], "optical_modes_by_where_symmetry_allows_them": {"infrared": "2T1u", "neither Raman nor infrared": "A2u + Eu + T2u"}}, "ground_state": {"method": "r²SCAN", "program": "dft", "energy_above_hull_meV_per_atom": 0, "magnetic_order": "none"}, "notes_on_the_results": {"notes": ["There is no first-order Raman line. Weaker scattering by pairs of phonons isn't calculated.", "A separate calculation of its harmonic spectrum, by frozen waves, found no imaginary mode at its own wavevectors."]}, "run_times": {"this_property": ["r²SCAN DFPT Γ-point phonons with their ground state (5 atoms, 10×10×10 k-mesh): 69 s on 16 vCPUs (AMD EPYC)."]}}